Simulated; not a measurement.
{"guest": "Cu", "face": "IrSi(011)", "about": "Cu in place of Ir, from the face inwards. That bears on whether it gathers at the face of a growing film of IrSi, or is buried in it. The face was cut from the crystal with a = 5.56, b = 3.29, c = 6.27 Å, with Si outermost.", "method": "Plane-wave PAW DFT in VASP 6.6.1, with its usual datasets at 450 eV. rev-vdW-DF2 made the structures, from the proposals of the learned potential PET-MAD. RPBE, BEEF-vdW and r²SCAN+rVV10 are single points on those, with all lengths scaled to each one's own lattice. The face is an ideal one, in a small cell with no other defect, and energies are electronic unless they say otherwise. The slab is Ir32Si32, 10.3 Å thick with its lowest 20 atoms held, in a cell of 0.79 nm² by 24.1 Å. Its k-mesh is 3×3 for structures and 4×4 shifted for energies, which are extrapolated from a Gaussian smearing of 0.2 eV, and have a dipole correction. The slab's runs have no spin, and each state was tested for a magnet from one start in rev-vdW-DF2. Against rev-vdW-DF2's, lengths are +0.6% in RPBE, +0.3% in BEEF-vdW, -0.5% in r²SCAN+rVV10. The guest is counted from solid Cu, and the atom that it replaces from solid Ir, which needn't be in equilibrium with this compound.", "search": "One Ir atom was replaced in each of 3 of its planes. At each site, PET-MAD relaxed 32 starts up to 1.5 Å off the site, and DFT the lowest one or two that stayed within 2.4 Å of it and left the other atoms on theirs. Any structure in which whole planes of the film had slid was set aside, even if lower, since these values are for the unfaulted film. The guest may be lower between the atoms, on top of the face, or where a neighbour has filled the site, none of which is sought here, and nor is any barrier.", "known_errors": ["Our check against measurements, mostly quoted ones, had only lone atoms in pure metals, with no halogen and only two on a lattice site. It added the interstitials' zero-point energies. For the deepest H's energy against the enthalpy of solution in the bulk, in 14 cases (H), rev-vdW-DF2 was off by a mean 0.11 eV (24% of their mean size), and by 21% in the changes between them, which met our mark. The first figure is 42% in RPBE, 52% in BEEF-vdW and 23% in r²SCAN+rVV10. For the face's state against the deepest, beside the enthalpy of segregation, in 15 cases (C, S, Si and H), rev-vdW-DF2 was off by a mean 0.29 eV (23% of their mean size), and by 56% in the changes between them, which missed our mark. The first figure is 25% in RPBE, 25% in BEEF-vdW and 30% in r²SCAN+rVV10. Those on a lattice site were off by 0.70 eV (50%) and 0.75 eV (79%), against measurements that we had marked beforehand as weak.", "In random samples, the differences between a case's states and tops moved by a mean 0.01 eV (1% of their mean size) and at most 0.10 eV, in 174 cases, with two more k-points each way in rev-vdW-DF2. Lone atoms' formation energies then moved by a mean 0.01 eV (1% of their mean size) and at most 0.14 eV, in 171 cases. The Bader charges' grid wasn't tested.", "Our DFT code, a second code with its own datasets, differed on the energies between states and tops by a mean 0.02 eV (1% of their mean size) and at most 0.14 eV, in 122 cases, and in r²SCAN+rVV10 by a mean 0.02 eV (1% of their mean size) and at most 0.15 eV, in 122 cases. It didn't repeat the formation energies.", "On lattice sites, a larger slab moved those differences in rev-vdW-DF2 by a mean 0.11 eV (13% of their mean size) and at most 0.53 eV, in 18 cases, and the formation energies by a mean 0.09 eV (5% of their mean size) and at most 0.59 eV, in 20 cases.", "Between the atoms, a larger slab moved those differences in rev-vdW-DF2 by a mean 0.08 eV (4% of their mean size) and at most 0.37 eV, in 9 cases, and the formation energies by a mean 0.05 eV (4% of their mean size) and at most 0.20 eV, in 9 cases.", "With three times the starts, on the same potential, 1 of 119 states and 1 of 15 tops were new or over 0.05 eV lower."], "sites": [{"site_under_the_outermost_atoms_Å": 0.6, "the_guest_lies": "in the site", "formation_energy_eV": {"rev-vdW-DF2": 0.53, "RPBE": 0.67, "BEEF-vdW": 0.71, "r²SCAN+rVV10": 0.71, "range": "0.18 eV, 27% of their mean size", "signs": "agree"}, "energy_over_that_at_3.5_Å_eV": {"rev-vdW-DF2": -0.13, "RPBE": -0.04, "BEEF-vdW": -0.11, "r²SCAN+rVV10": -0.07, "range": "0.09 eV, of values near zero", "signs": "agree"}, "in_rev-vdW-DF2": {"move_off_the_site_Å": 0.1, "height_over_the_clean_face's_outermost_atoms_Å": -0.53, "nearest_neighbours_Å": {"Si": [2.4, 2.46, 2.5, 2.51, 2.51], "Ir": [2.74, 2.77, 2.92]}, "bader_charge_e": 0.03, "largest_move_of_a_film_atom_Å": 0.19, "it_and_its_neighbours_Å": "Cu 0.00 0.00 -0.53; Si -0.17 2.18 -1.51; Si -2.32 -0.57 0.07; Si -0.32 -1.22 -2.68; Si 2.25 -0.52 -1.49; Si 0.98 -2.23 0.11; Ir -1.19 -2.45 -0.79; Ir 2.12 1.76 -0.79; Ir -2.40 1.66 -0.74"}}, {"site_under_the_outermost_atoms_Å": 0.8, "the_guest_lies": "in the site", "formation_energy_eV": {"rev-vdW-DF2": 0.44, "RPBE": 0.54, "BEEF-vdW": 0.59, "r²SCAN+rVV10": 0.57, "range": "0.15 eV, 28% of their mean size", "signs": "agree"}, "energy_over_that_at_3.5_Å_eV": {"rev-vdW-DF2": -0.22, "RPBE": -0.17, "BEEF-vdW": -0.24, "r²SCAN+rVV10": -0.21, "range": "0.07 eV, 33% of their mean size", "signs": "agree"}, "in_rev-vdW-DF2": {"move_off_the_site_Å": 0.2, "height_over_the_clean_face's_outermost_atoms_Å": -0.73, "nearest_neighbours_Å": {"Si": [2.41, 2.45, 2.49, 2.51, 2.68], "Ir": [2.74, 2.78, 2.91]}, "bader_charge_e": 0.07, "largest_move_of_a_film_atom_Å": 0.21, "it_and_its_neighbours_Å": "Cu 0.00 0.00 -0.73; Si 2.22 0.47 -1.53; Si -0.98 2.10 -1.51; Si -2.30 0.49 0.08; Si 0.08 -2.38 0.07; Si -1.26 -1.31 -2.70; Ir -2.09 -1.77 -0.54; Ir 1.23 2.49 -0.59; Ir 2.30 -1.77 -0.58"}}, {"site_under_the_outermost_atoms_Å": 3.5, "the_guest_lies": "in the site", "formation_energy_eV": {"rev-vdW-DF2": 0.67, "RPBE": 0.72, "BEEF-vdW": 0.82, "r²SCAN+rVV10": 0.78, "range": "0.15 eV, 20% of their mean size", "signs": "agree"}, "in_rev-vdW-DF2": {"move_off_the_site_Å": 0.16, "height_over_the_clean_face's_outermost_atoms_Å": -3.4, "nearest_neighbours_Å": {"Si": [2.45, 2.48, 2.52, 2.56, 2.57, 2.61], "Ir": [2.72, 2.78, 2.84, 2.94]}, "bader_charge_e": 0.07, "largest_move_of_a_film_atom_Å": 0.25, "it_and_its_neighbours_Å": "Cu 0.00 0.00 -3.40; Si -0.03 2.33 -2.65; Si 1.03 0.56 -5.59; Si 2.35 -0.37 -2.55; Si -2.27 -0.41 -4.49; Si 1.02 -2.10 -4.48; Si -0.93 -1.48 -1.47; Ir -1.24 -2.41 -3.68; Ir 2.09 1.81 -3.73; Ir -0.98 0.87 -0.88; Ir -2.28 1.85 -3.59"}}], "run_times": ["rev-vdW-DF2 single points on a crystal at several volumes in VASP, 3 runs (1 to 8 atoms): 359 to 931 s each on 16 vCPUs (AMD EPYC).", "RPBE single points on a crystal at several volumes in VASP, 3 runs (1 to 8 atoms): 24 to 225 s each on 16 vCPUs (AMD EPYC).", "BEEF-vdW single points on a crystal at several volumes in VASP, 3 runs (1 to 8 atoms): 226 to 875 s each on 16 vCPUs (AMD EPYC, Intel Xeon).", "r²SCAN+rVV10 single points on a crystal at several volumes in VASP, 3 runs (1 to 8 atoms): 80 to 589 s each on 16 vCPUs (AMD EPYC).", "a search with the learned potential PET-MAD, 4 runs (64 atoms): 40 to 78 s each on 16 vCPUs (AMD EPYC, Intel Xeon).", "rev-vdW-DF2 relaxation of a slab in VASP, with the learned potential PET-MAD choosing the steps, 5 runs (64 atoms): 856 to 1,583 s each on 16 vCPUs (AMD EPYC, Intel Xeon).", "rev-vdW-DF2 single point on a slab in VASP, with Bader's charges by critic2, 4 runs (64 atoms): 446 to 665 s each on 16 vCPUs (AMD EPYC, Intel Xeon).", "RPBE, BEEF-vdW and r²SCAN+rVV10 single points on a slab in VASP, 4 runs (64 atoms): 1,729 to 3,064 s each on 16 vCPUs (AMD EPYC).", "rev-vdW-DF2 test for spin in VASP, 4 runs (64 atoms): 1,241 to 2,321 s each on 16 vCPUs (AMD EPYC)."]}